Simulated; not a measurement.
{"formula": "Li2TaVSe4", "space_group": "P-6m2", "property": "altermagnetism and spin splitting", "method": {"name": "r²SCAN", "program": "dft", "known_error": "Its classing of a given order agreed with a second analysis for all 137 antiferromagnets in our tests, so it is as sure as the calculated order and structure."}, "notes": ["The values leave out spin–orbit coupling.", "The remaining notes are on the crystal's structure and ground state.", "Without a U, r²SCAN can turn an insulating sulfide or selenide with moments into a metal, as r²SCAN did GaV₄S₈ in our tests, though most such metals had no gap in HSE06 either.", "r²SCAN can give a metal moments that are too large, or that the real one lacks, and can choose the wrong order."], "caution": "The crystal's structure or ground state is in some doubt; see the notes after the results.", "values": {"is_altermagnet": false, "largest_spin_moment_within_a_sphere_μB": 1.65}, "structure": {"cell": {"a": 3.514, "c": 13.431}, "sites": [["Li", "2g", 0, 0, 0.254], ["Ta", "1a", 0, 0, 0], ["V", "1b", 0, 0, 0.5], ["Se", "2h", "1/3", "2/3", 0.1229], ["Se", "2i", "2/3", "1/3", 0.3834]], "relaxed_in": "r²SCAN", "starting_structure": "a calculated one from the Open Quantum Materials Database"}, "ground_state": {"method": "r²SCAN", "program": "dft", "energy_above_hull_meV_per_atom": 45, "magnetic_order": "antiferromagnetic"}, "notes_on_the_results": {"notes": ["In the calculated order, spins are opposed in 2/3 of the V–V pairs at 3.51 Å. The real crystal's pattern can be another.", "It isn't an altermagnet, since a translation takes one spin's atoms to the other's, which makes the two spins' bands the same at every k-point. None of the orders that were searched is one.", "The remaining notes are on the crystal's structure and ground state.", "In its magnetic order, a distortion shifts atoms by up to 0.02 Å, which is averaged out in the structure that is given."]}}